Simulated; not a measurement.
{"formula": "Ca2NF", "space_group": "Fd-3m", "property": "point defect", "of": {"defect": "O on N's site"}, "method": {"name": "r²SCAN supercell at one k-point, searched from several starting structures in PBEsol, corrected for its size, and set against HSE06's band edges", "program": "VASP 6.6.1, with our DFT code for the band edges and the permittivity, and pydefect 0.10.1 for the correction", "known_error": "Twenty donors' levels were 0.15 eV from measured ones on average, but the seven deeper than 0.1 eV were 0.4 off and the worst 1.4; formation energies were 0.5 eV off for Schottky and Frenkel pairs, nearly all in halides, and a like calculation of neutral oxygen vacancies was 0.8 eV off."}, "notes": ["Charges from +1 to −1 were calculated, in a supercell of 64 atoms whose images lie 9.9 Å apart. There, at one mean-value k-point, away from Γ, VASP relaxed eleven defect structures with PBEsol, and then, with r²SCAN, the best at each charge that the defect held. A relaxation stops, often at its first step in the second functional, once it is predicted to gain under 4 meV more in the first or 8 meV in the second, and that gain is counted. One that runs out of steps may have up to 50 meV left. The size correction (after Kumagai and Oba) uses a static permittivity of 17.0.", "The remaining notes are on the crystal's structure and ground state.", "The gap in r²SCAN is typically 20 to 30% too narrow, by our tests."], "caution": "Some of these results are doubtful; see the notes after them.", "values": {"host_band_gap_eV": 3.0, "stable_charges": [1, -1], "further_charges_may_be_stable": true, "transition_levels": [{"charges": "+1/-1", "above_valence_band_eV": 2.25, "below_conduction_band_eV": 0.75}], "formation_energy_with_fermi_level_at_valence_band_top_eV": {"+1": -1.89, "0": 0.37, "-1": 2.61}, "formation_energy_with_fermi_level_in_mid_gap_eV": -0.4, "growth_for_these_energies": {"favours_the_defect": "most", "chemical_potentials_from_elements_at_0_K_eV": {"O": -6.41, "N": -2.64}, "in_equilibrium_with": ["solid CaF₂ from the Materials Project", "solid Ca₂N from the Materials Project", "solid CaO from the Materials Project"]}, "capture_of_a_carrier": {"charge_before": -1, "captures": "hole", "zero_phonon_line_eV": 2.23, "relaxation_energy_eV": 0.8, "mean_phonon_energy_meV": 33, "huang_rhys_factor": null, "classical_barrier_to_nonradiative_capture_eV": 0.65, "emission_peak_if_radiative_eV": 1.44, "emission_width_at_300_K_eV": 0.51}}, "structure": {"origin_choice": 2, "cell": {"a": 9.93}, "sites": [["Ca", "32e", 0.2396, 0.2396, 0.2396], ["N", "16c", 0, 0, 0], ["F", "16d", 0.5, 0.5, 0.5]], "relaxed_in": "r²SCAN", "starting_structure": "a calculated one from the Open Quantum Materials Database"}, "ground_state": {"method": "r²SCAN", "program": "our DFT code", "energy_above_hull_meV_per_atom": 0, "magnetic_order": "none"}, "notes_on_the_results": {"notes": ["Aligned by the mean electrostatic potential, HSE06's valence-band top lies 0.48 eV below r²SCAN's, and its conduction-band bottom 0.24 eV above r²SCAN's, whose gap is 2.27 eV with the supercell's settings. Unless it is said below, a deep level stays put while those edges move, so its depth changes by that edge's shift.", "The level (+1/−1) takes more than one electron at once, but there the charge 0 lies 0.02 eV higher, so near that a negative U isn't shown.", "At a charge of +1, it has 6 Ca at 2.42 Å, where N had 6 Ca at 2.38 Å. At a charge of −1, it has 6 Ca at 2.37 to 2.44 Å, where N had 6 Ca at 2.38 Å, and 2 F atoms have moved 2.0 to 2.1 Å off their sites.", "At a charge of −1 the defect can capture a hole from the valence-band top, which frees 2.23 eV. The atoms then move, by 9.6 amu^½ Å in mass-weighted distance, and give 0.80 eV to phonons, so the emission peaks at 1.44 eV. Of that relaxation, 0.30 eV is the correction for the cell's size, mostly for the ions' polarisation beyond it. The motion and its forces are only those within the cell. By the forces that set off that motion, the phonons' mean energy is 33 meV, and so the Huang–Rhys factor is 24. That makes the band 0.38 eV wide at half its height in the cold, and 0.51 eV at 300 K. The two states' parabolas cross 0.65 eV up, which is the classical barrier to capture without light. Any error in HSE06's gap passes into these energies. This capture is at the level (0/−1), 2.23 eV above the valence-band top and 0.76 eV below the conduction-band bottom. That isn't among the levels above, since the state at a charge of 0 misses being stable by 0.02 eV where it comes nearest. In that state, with one unpaired electron and 64% of the atoms' spin on four Ca, it has 6 Ca at 2.41 Å, where N had 6 Ca at 2.38 Å. Stiff modes rule the phonons' mean energy, and far softer ones the atoms' motion, so that Huang–Rhys factor can't be trusted. The hole is taken from its band's edge, though by this method it first traps itself in this crystal, by 0.51 eV, which would lower the zero-phonon line by as much. In our tests in GaN, this method's emission peaks were 0.15 to 0.9 eV too low.", "F₂, N₂ and O₂ are taken as no richer than at 1000 K and 1 bar, and all else is at 0 K. With the Fermi level less than 1.89 eV above the valence-band top, or less than 0.39 eV below the conduction-band bottom, its energy is below zero, so it would form until it had pushed the Fermi level back.", "Only the nearest neighbours are listed, so longer bonds may be left out. HSE06 often makes so wide a gap too narrow, by a few tenths of an eV or, in the widest, by over 2 eV, so levels may lie further from one edge or both than is given, and one just inside the true gap may be missed. The edges' error also passes into the formation energies of charged states, and of those with a shallow or localised carrier.", "Another form of this crystal is 4 meV per atom lower, so this one may be unstable to a distortion that this supercell can't hold."]}, "run_times": {"this_property": ["Our DFT code, r²SCAN single point (16 atoms, 4×4×4 k-mesh): 9 s on 4 vCPUs (AMD EPYC).", "Our DFT code, HSE06 single point (16 atoms, 4×4×4 k-mesh): 20 s on 16 vCPUs (AMD EPYC).", "Our DFT code, r²SCAN single point with band energies (16 atoms, 4×4×4 k-mesh, bands at 4 k-points): 9 s on 4 vCPUs (AMD EPYC).", "Our DFT code, r²SCAN DFPT Γ-point phonons, permittivity and Born charges with their ground state (16 atoms, 4×4×4 k-mesh, further k-points of its own for the field's response): 19 s on 16 vCPUs (AMD EPYC).", "pydefect, finite-size charge corrections, 11 runs: 2 to 3 s each on 4 vCPUs, summing to 23 s.", "Its runs, timed or not, include those on the perfect crystal, and any on an element, but not those behind its hull of competing phases."]}}